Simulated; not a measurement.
{"formula": "Ba3ZnTa2O9", "space_group": "P-3m1", "property": "effective masses", "method": {"name": "r²SCAN without spin–orbit coupling or phonons, as the bare bands' conductivity masses, averaged over each edge's carriers at 300 K", "program": "The DFT code and BoltzTraP2 26.3.1", "known_error": "In our tests against HSE06 with spin–orbit coupling, r²SCAN's mean masses were 8% off for the electrons of 12 semiconductors and 13% off for the holes of nine, which were mostly too light."}, "notes": ["A carrier's mass is the harmonic mean over directions.", "The distance to the next band is the least at one k-point, among the states within 0.1 eV of the edge.", "Spin–orbit coupling on its heavy atoms can change the masses markedly.", "The remaining notes are on the crystal's structure and ground state.", "In a wide-gap oxide of Ti, V, Nb, Ta, Mo or W, the gap in r²SCAN is typically 0 to 15% below the measured edge of absorption, by our tests.", "With spin–orbit coupling a gap in r²SCAN is usually too narrow, so it needn't be nearer the real one than the gap without."], "values": {"electron_mass_mₑ": 1.0, "electron_masses_by_direction_mₑ": {"in the ab plane": 0.89, "along c": 1.6}, "electron_density_of_states_mass_mₑ": 1.0, "effective_density_of_conduction_states_at_300_K_per_cm3": 2.5e+19, "conduction_bottom_at": "Γ", "distance_to_the_next_conduction_band_eV": 0.12, "hole_mass_mₑ": 2.0, "hole_masses_by_direction_mₑ": {"in the ab plane": 1.9, "along c": 2.1}, "hole_density_of_states_mass_mₑ": 8.1, "effective_density_of_valence_states_at_300_K_per_cm3": 5.8e+20, "valence_top_at": "A", "distance_to_the_next_valence_band_eV": 0.0}, "structure": {"cell": {"a": 5.784, "c": 7.115}, "sites": [["Ba", "1a", 0, 0, 0], ["Ba", "2d", "1/3", "2/3", 0.3384], ["Zn", "1b", 0, 0, 0.5], ["Ta", "2d", "1/3", "2/3", 0.8245], ["O", "3e", 0.5, 0, 0], ["O", "6i", 0.1724, 0.8276, 0.6765]], "relaxed_in": "r²SCAN", "starting_structure": "a calculated one from the Materials Project"}, "ground_state": {"method": "r²SCAN", "program": "dft", "energy_above_hull_meV_per_atom": 0, "magnetic_order": "none"}, "notes_on_the_results": {"notes": ["Three bands meet at the valence top."]}, "run_times": {"this_property": ["r²SCAN single point with band energies (15 atoms, 4×4×4 k-mesh, bands at 38 k-points): 10 s on 4 vCPUs (AMD EPYC).", "r²SCAN single point with band energies, 5 runs (15 atoms, 4×4×4 k-mesh): from 10 s (bands at 233 k-points) to 22 s (bands at 320 k-points) on 16 vCPUs (AMD EPYC), summing to 66 s.", "BoltzTraP2, band interpolation and Boltzmann transport (15 atoms, 10 bands, 724 irreducible k-points): 25 s on 4 vCPUs (AMD EPYC).", "Together these used 20 vCPU-minutes."]}}